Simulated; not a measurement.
{"formula": "BaAgIn2Sn", "space_group": "I4mm", "property": "optical response and colour of a metal", "method": {"name": "r²SCAN", "program": "dft", "known_error": "In our tests on 21 metals, its reflectance near 633 nm missed the measured one by 4 percentage points in the median, but by 19 to 28 in copper, TiN and AuAl₂, and in an earlier test by 38 in VN."}, "notes": ["The spectrum is that of independent particles, without local fields or spin–orbit coupling. The free electrons' damping isn't calculated, but taken as 0.1 eV. The transitions between bands are smeared by 0.1 eV, and their lifetimes, which would smooth peaks and dips, are left out.", "A reflectance is a flat surface's at normal incidence, and the colour is that of its mirror reflection in daylight. They and ε are means over polarisations. The film is free-standing and has that mean ε, and the sunlight is AM1.5G. The sphere is far smaller than the wavelength, and a value for a range is a mean over photon energy. The dip is the lowest clear local minimum from 390 to 750 nm, and its place is only rough.", "r²SCAN puts the filled d bands of Ag too high, so any transitions from them begin too low, in a true metal by some tenths of an eV.", "The lowest plasmon is taken as the first energy at which ε₁ rises through zero with an ε₂ under 2, or under 5 if that zero is sharp. The strongest peak of energy loss can lie far higher. Over 8 eV ε₁ often grazes zero, so the plasmon can be many eV wide, and another zero could have counted. Its energy hasn't been tested against measurement."], "structure": {"cell": {"a": 4.792, "c": 12.408}, "sites": [["Ba", "2a", 0, 0, 0], ["Ag", "2a", 0, 0, 0.3849], ["In", "4b", 0, 0.5, 0.2609], ["Sn", "2a", 0, 0, 0.6095]], "relaxed_in": "r²SCAN", "starting_structure": "a calculated one from the Open Quantum Materials Database"}, "values": {"unscreened_plasma_energy_of_free_electrons_eV": 3.69, "least_unscreened_plasma_energy_over_polarisations_eV": 1.72, "polarisation_of_plasmon_and_onset": "across c", "lowest_plasmon_eV": 10.8, "interband_onset_eV": null, "reflectance_percent": {"450 nm": 63, "550 nm": 56, "633 nm": 62, "650 nm": 62}, "permittivity_at_633_nm": {"ε1": -5.0, "ε2": 27}, "dip_in_reflectance": {"wavelength_nm": 530, "reflectance_percent": 56}, "interband_ε2": {"0.5 eV": 54, "0.75 eV": 22, "1 eV": 12, "1.25 eV": 22, "1.5 eV": 26, "2 eV": 25, "3 eV": 13, "5 eV": 3.8}, "plasmonic_quality_−ε1/ε2_at_633_nm": 0.18, "colour_CIELAB": {"L*": 81, "a*": 4, "b*": -4, "C*": 6}, "sunlight_absorbed_by_an_opaque_piece_percent": 41, "daylight_through_a_10_nm_film_percent": 19, "width_of_hyperbolic_range_eV": 0.41, "absorption_of_a_small_sphere_in_water_um2_per_um3": {"400 to 700 nm": 13, "700 to 1350 nm": 4.7}, "mean_interband_ε2_from_800_to_2500_nm": 23}, "ground_state": {"method": "r²SCAN", "program": "dft", "energy_above_hull_meV_per_atom": 0, "magnetic_order": "none"}, "notes_on_the_results": {"notes": ["The free electrons' plasma energy is 3.69 eV (4.4 across c and 1.7 along c). The plasmon is given for light polarised across c, where the crystal conducts best. That polarisation's ε₁ first rises through zero at 1.11 eV, but with an ε₂ of 12 that is too damped to count as a plasmon. The lowest zero that is sharp, or has little loss, is the plasmon at 10.80 eV.", "Up to 8 eV, the mean ε₂ of the transitions between bands has local peaks of 83 at 0.4 eV and 35 at 1.8 eV. For light polarised across c, the ε₂ of the transitions between bands is already over 1 at 0.3 eV, the lowest energy that is looked at, so no onset is given. A clear window, in which it stays under 1 just above the plasmon, is looked for only where the plasmon lies under 5 eV.", "At 633 nm, by axis, ε is −8.7 + 28i across c and 2.3 + 26i along c. Depending on the polarisation, it reflects 65% across c and 56% along c, a contrast of 9 points.", "Between 0.5 and 5 eV, a small sphere of it in water absorbs with its most prominent peak at 1.08 eV, where its cross-section for each volume is 6.8 μm² per μm³ and ε is −2.5 + 12i for the polarisation that absorbs most. By 5 eV that cross-section has risen further, to 124. The sphere's plasmon needs ε₁ near −3.5 and a small ε₂.", "From 0.54 eV to 0.95 eV the crystal is hyperbolic: ε₁ is negative for one polarisation and positive for another, and in both larger in size than ε₂. The loss matters least at 0.68 eV, where ε is −45 + 37i across c and 24 + 17i along c. Its lower end is set by the positive ε₁, and just beyond it ε is 19 + 19i along c. Its upper end is set by the negative ε₁, and just beyond it ε is −14 + 14i across c."]}, "run_times": {"this_property": ["r²SCAN single point with independent-particle optics (5 atoms, 512 k-points, 45 empty bands, k·p interpolation between the k-points): 5.2 min on 4 vCPUs (AMD EPYC)."]}}